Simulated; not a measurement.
{"formula": "BaCaGa4O8", "space_group": "P-31m", "property": "lattice thermal conductivity", "of": {"temperature_K": 600}, "method": {"name": "the phonons' Boltzmann equation with three-phonon, four-phonon and isotope scattering, and wave-like tunnelling between branches, on forces from r²SCAN", "program": "The DFT code, phono3py 4.13 and FourPhonon 1.3, with our own scripts for the force constants", "known_error": "In our tests near 300 K, some in PBEsol, crystals that were too anharmonic for this method or had imaginary modes came out at 0.3 to 4 times the measured value."}, "notes": ["The crystal is taken as perfectly ordered, and any mixing of its elements on one kind of site, as in a solid solution, would usually lower the conductivity, and greatly if their masses differ widely.", "An element's sites are numbered in the order in which the structure lists them.", "Wavevectors q are in the reciprocal axes of the conventional cell.", "The remaining notes are on the crystal's structure and ground state.", "The gap in r²SCAN is typically 20 to 30% too narrow, by our tests."], "caution": "Some of these results are doubtful; see the notes after them.", "values": {"conductivity_W_per_m_K": null}, "structure": {"cell": {"a": 5.346, "c": 7.74}, "sites": [["Ba", "1a", 0, 0, 0], ["Ca", "1b", 0, 0, 0.5], ["Ga", "4h", "1/3", "2/3", 0.2363], ["O", "2c", "1/3", "2/3", 0], ["O", "6k", 0.3378, 0, 0.3039]], "relaxed_in": "r²SCAN", "starting_structure": "a calculated one from the Open Quantum Materials Database"}, "ground_state": {"method": "r²SCAN", "program": "dft", "energy_above_hull_meV_per_atom": 0, "magnetic_order": "none"}, "notes_on_the_results": {"notes": ["The conductivity isn't settled, since at 600 K the calculated widths of its phonons are on average 32.6% of their frequencies, counting none as over 100%, and we trust this perturbation theory only up to 8%. Without four-phonon scattering, whose calculated rates are unsure once they are so high, the mean width would be 15.4%. The fitted force constants give no imaginary phonon.", "The solution itself came to 0.96 W/(m K), as a mean over directions. That and the figures below may be far off, and count as no values. In our tests, crystals that were too anharmonic mostly came out at 0.4 to 0.9 times their measured conductivities, but CuI at 4 times. The force constants were fitted to the forces in 86 randomly displaced supercells, with Born charges found by perturbation theory with r²SCAN.", "By direction, the solution came to 0.98 W/(m K) in the plane of a and b, and 0.93 along c.", "The heat capacity is 2.80 MJ/(m³ K). In displacements as large as classical thermal motion's, the cubic forces are 24% of the harmonic ones. The strongest bonds set that figure, which says little of a loosely held atom. Over all the modes, most of which carry little heat, the phonons' widths are on average 32.6% of their frequencies, and would be 15.4% without four-phonon scattering. Four-phonon collisions make 42% of the scattering of those that carry the heat.", "Half of the heat is carried by phonons below 222 cm⁻¹, and nine tenths below 691, in a spectrum that reaches 883 and whose widest gap runs from 375 to 505. Half is carried by free paths of over 0.31 nm, in modes that hold 9.6% of the heat capacity. Half is carried by phonons that are faster than 2.0 km/s, and half by those that live longer than 0.20 ps. These medians follow whichever modes still carry the heat, so more scattering can raise them.", "By frequency, in steps of 100 cm⁻¹ from zero, the shares of the heat are 19, 24, 29, 5, 0, 7, 11 and 5%, with 1% above 800. By branch, counted from the lowest at each wavevector, the first 6 carry 2, 4, 5, 5, 3 and 2%, and the other 36 together 80%.", "These are the 8 modes with the largest shares of the heat on this mesh of 567 wavevectors, each with its number of equivalent wavevectors, its frequency, speed and lifetime, and their joint share: branch 4 at q = (1/9, 0, 0), ×6, 47 cm⁻¹, 5.3 km/s, 0.53 ps, 3.1%; branch 39 at q = (1/9, 0, 1/7), ×12, 697 cm⁻¹, 6.6 km/s, 0.29 ps, 2.4%; branch 2 at q = (1/9, 0, 0), ×6, 25 cm⁻¹, 3.1 km/s, 0.88 ps, 1.7%; branch 7 at q = (1/9, 0, 3/7), ×12, 101 cm⁻¹, 3.6 km/s, 0.50 ps, 1.5%; branch 9 at q = (2/9, 0, 2/7), ×12, 129 cm⁻¹, 3.6 km/s, 0.37 ps, 1.1%; branch 39 at q = (1/9, 0, 2/7), ×12, 674 cm⁻¹, 4.2 km/s, 0.33 ps, 1.1%; branch 9 at q = (2/9, 0, 3/7), ×12, 131 cm⁻¹, 3.5 km/s, 0.32 ps, 0.9%; branch 2 at q = (1/9, 0, 1/7), ×12, 32 cm⁻¹, 2.9 km/s, 0.30 ps, 0.8%. The modes nearest Γ also stand for the longer waves that the mesh misses, so their shares, and those of the lowest frequencies, depend on the mesh. The four-phonon rates are sampled at random, so the lifetime and share of a mode that is scattered mostly that way can be far off.", "It would be 32% higher without four-phonon scattering, the same with one isotope of each element, and the same by relaxation times, which treat every collision as resisting the flow. Tunnelling between modes gives 77% of it, or 0.74 W/(m K), which is left out of the shares of the heat above. In grains of 100 nm, whose walls scatter every phonon, it is 0.96 W/(m K), or 100% as much. That includes 0.74 W/(m K) of tunnelling, which was calculated again with the walls' scattering added to the modes' widths. Of the heat in those grains, tunnelling aside, half is carried below 222 cm⁻¹ and nine tenths below 691, and the lowest three branches carry 11%. With tunnelling, the conductivity within such a grain is 0.97 W/(m K) along a, 0.97 along b and 0.93 along c. Tunnelling isn't calculated again for the mean values without four-phonon scattering and with one isotope of each element, but is held at 0.74 W/(m K).", "By the fitted force constants, the lowest optical mode at Γ is 33 cm⁻¹, moving the atoms mostly perpendicular to c, with 63% of its kinetic energy on O (58% on O1) and 35% on Ba; and the lowest mode of the waves that double the cell, at A, is 36 cm⁻¹, moving the atoms mostly perpendicular to c, with 67% of its kinetic energy on Ba and 25% on O (20% on O1). Under 40 cm⁻¹ the fit can be off by tens of cm⁻¹, and can hide a weak instability. A mode can be low because its atoms are heavy, so these shares needn't show which atom is held most loosely.", "At 600 K its phonons are strongly damped. Heat then also shifts their frequencies, which is left out, and can change the value by a third or more.", "A separate calculation of its harmonic spectrum, by frozen waves, found no imaginary mode at its own wavevectors."]}, "run_times": {"this_property": ["Drawing of randomly displaced supercells: 1 s on 4 vCPUs (AMD EPYC).", "r²SCAN single point, 60 runs: from 6 s (70 atoms, 4 k-points) to 14 s (70 atoms, 2×2×2 k-mesh) on 16 vCPUs (AMD EPYC), summing to 9.3 min.", "r²SCAN single point, 30 runs: from 11 s (42 atoms, 6 k-points) to 23 s (56 atoms, 6 k-points) on 4 vCPUs (AMD EPYC), summing to 8.2 min.", "r²SCAN DFPT permittivity and Born charges with their ground state (14 atoms, 48 k-points, further k-points of its own for the field's response): 10 s on 16 vCPUs (AMD EPYC).", "phono3py and FourPhonon, phonon Boltzmann transport with three-phonon scattering and randomly sampled four-phonon processes, after a fit of force constants to given forces (14 atoms, 567 three-phonon q-points): 3.8 min on 16 vCPUs (AMD EPYC).", "Together these used 4.1 vCPU-hours."]}}